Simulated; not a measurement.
{"formula": "K3La3HfS8", "space_group": "R-3m", "property": "electric field gradients and quadrupole couplings", "method": {"name": "r²SCAN+rVV10", "program": "dft", "known_error": "In our tests on 74 crystals, 83 quadrupole couplings of various elements lay typically 10% from the measured ones, and within 25% four times in five, though small ones can be far off."}, "notes": ["The gradients are for atoms at rest. Vzz is the tensor's principal value of largest size. A coupling is the size of eQVzz/h, for the isotope's tabulated quadrupole moment Q (Stone, IAEA, INDC(NDS)-0833, 2021). A site's number counts its element's sites in the structure's order.", "Spin–orbit coupling is left out, which can move the gradients at and beside Hf. In our tests it moved some heavy elements' by next to nothing, and Bi's in Bi₂Se₃ by over half.", "The remaining notes are on the crystal's structure and ground state.", "The gap in r²SCAN+rVV10 is typically 20 to 30% too narrow, by our tests."], "structure": {"cell": {"a": 8.288, "c": 22.039}, "sites": [["K", "9d", 0.5, 0, 0.5], ["La", "9e", 0.5, 0, 0], ["Hf", "3a", 0, 0, 0], ["S", "6c", 0, 0, 0.262], ["S", "18h", 0.1501, 0.8499, 0.0653]], "relaxed_in": "r²SCAN+rVV10", "starting_structure": "a calculated one from the Alexandria database"}, "values": {"sites": {"K": {"Vzz_1e21_V_per_m2": -1.61, "asymmetry": 0.2, "isotope": "39K", "quadrupole_coupling_size_MHz": 2.35, "highest_NQR_line_MHz": 1.18}, "La": {"Vzz_1e21_V_per_m2": 9.22, "asymmetry": 0.22, "Vzz_axis": "at 82° to its shortest bond (to S)", "isotope": "139La", "quadrupole_coupling_size_MHz": 45.9, "highest_NQR_line_MHz": 9.79}, "Hf": {"Vzz_1e21_V_per_m2": 2.52, "asymmetry": 0.0, "isotope": "177Hf", "quadrupole_coupling_size_MHz": 205, "highest_NQR_line_MHz": 44.0}, "S1": {"Vzz_1e21_V_per_m2": 1.4, "asymmetry": 0.0, "isotope": "33S", "quadrupole_coupling_size_MHz": 2.35, "highest_NQR_line_MHz": 1.17}, "S2": {"Vzz_1e21_V_per_m2": 2.25, "asymmetry": 0.41, "isotope": "33S", "quadrupole_coupling_size_MHz": 3.77, "highest_NQR_line_MHz": 1.94}}}, "ground_state": {"method": "r²SCAN+rVV10", "program": "dft", "energy_above_hull_meV_per_atom": 32, "magnetic_order": "none"}, "run_times": {"this_property": ["r²SCAN+rVV10 single point with electric field gradients (15 atoms, 108 k-points): 51 s on 4 vCPUs (Intel Xeon)."]}}